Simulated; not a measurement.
{"defect": "Hf in place of In", "passivant": "H", "place": "3.1 Å into the amorphous In₃GaZn₂O₈ from interface 1, amorphous In₃GaZn₂O₈ under amorphous HfO₂", "stack": "amorphous HfO₂ on amorphous In₃GaZn₂O₈", "series": ["H beside an impurity on one In site of amorphous In₃GaZn₂O₈ (at In5) in a stack of amorphous HfO₂ on amorphous In₃GaZn₂O₈, by the impurity"], "model": "The clean cell has 260 atoms and is 11.0 × 11.0 Å in the plane. It repeats 14 Å of amorphous In₃GaZn₂O₈ and 12 Å of amorphous HfO₂, with no vacuum. The periodic stack has 14 Å of amorphous In₃GaZn₂O₈ and 12 Å of amorphous HfO₂, with two abrupt interfaces and no hydrogen. Both glasses were melted and quenched together, with walls to keep their cations from mixing, on the learned potential NEP89, and then annealed on the learned potential PET-MAD, while a restraint kept the layers from polarising along the normal. This one was chosen from 8 that r²SCAN relaxed, by their energies, gaps, built-in fields and odd coordinations. It was quenched as InGaZnO₄, and In then replaced half of the Ga, evenly in depth and on the sites with more neighbours. r²SCAN aged it by keeping whichever of 812 local disturbances lowered it, and relaxed its atoms and its period at a fixed area. The glass rearranged on that replacement, with atoms moving by up to 2.3 Å, so a site may have other neighbours than in the InGaZnO₄ stack. The disorder of so small a cell leaves a built-in field of about 0.4 V/nm in the amorphous In₃GaZn₂O₈, in r²SCAN. It is one model of many possible local structures.", "method": "Plane-wave PAW DFT in our DFT code, with waves that fade out about a cutoff of 510 eV and end at 561, the one k-point (¼, ¼, ¼) and 0.01 eV of Gaussian smearing. The meta-GGA r²SCAN and the screened hybrid HSE06 each relaxed all the atoms, at a fixed lattice. The learned potential PET-MAD, which knows no charge, relaxed 46 starts of the bare defect and 78 with the passivant, and proposed their forms. Rough neutral single points, and then the relaxed states' orbitals, suggested which charges could be stable with the Fermi level between about -0.3 and 2.5 eV on HSE06's scale below. No charge past ±4 was tried, nor past ±2 in a cell that differs from the clean one only by an O atom or an added H. r²SCAN relaxed the likeliest forms, and any that were built by rule, with the charge +1 or 0 when bare and +2 or 0 with the passivant. In each charge that the bare defect or the passivated one held, it also relaxed any new form among the lowest two that another learned potential found from those forms and 32 or more distortions. For the bare and the passivated defect that search had two rounds, whose starts and forms are counted together, repeats included. The second had more and other distortions, and handed up to twice as many forms to r²SCAN. HSE06 relaxed the lowest of them, and further starts. Each charge's lowest state was then solved again with a free spin and a search for lower electronic states. A charge counts only if it stays at the defect, and its periodic images are removed by this study's own solution of Komsa and Pasquarello's model for layered dielectrics. The single points are only of the charges that HSE06 holds. So small a cell can't show a shallow level. A layer's band edges are calculated apart, in the same functional on a k-mesh, and lined up by the potential at its inner atoms. They are the bulk material's, and lack a thin layer's confinement, though a monolayer's are those of the lone sheet. A crystal's have r²SCAN's shift from spin–orbit coupling, which nothing else has, and a glass's lie in the tails of its bands. No energy has vibrations or temperature.", "known_errors": "Against 10 measured activation energies of H₂'s reaction with dangling bonds and of the H's loss, with zero-point terms, HSE06 was 0.35 eV off on average (16% of their size). That missed our marks, but beat predicting no change between like cases. The others' mean misses were: HISS 0.36 eV (17%), r²SCAN 0.39 eV (18%). At the Si and Ge of a channel, its barriers counted from H₂ in the gas were on average 0.33 eV too low (21%), and its energies to free an H atom 0.48 eV too high (18%). Some of the measured barriers count from H₂ dissolved in the oxide, which could move that first error by 0.1 eV (6%) either way. Those are all in Si, SiGe, SiC or SiO₂, and no other material's, passivant's or step's energy was checked. r²SCAN's anharmonic X–H stretches were on average 2.6% from 12 measured ones, some of them on free surfaces. That failed our check, as it did no better between like cases than predicting no change. Against 10 measured levels of dangling bonds at Si and SiC under SiO₂, HSE06 was 0.58 eV off on average (28% of the gap). That failed our check, as it did no better between like cases than predicting no change. On Si its +1/0 levels were on average 0.31 eV too low (28%), and its 0/−1 levels 0.13 eV too high (12%). On SiC those of a C adatom over a second-layer C, which may not be the measured centre, were 2.01 eV too high (62%). Against 46 measured levels of main-group defects in bulk crystals, placed in the middle of such stacks' channels, HSE06 gave a value for 43, and was 0.13 eV off on average (7% of the gap). That missed our marks, but beat predicting no change between like cases. Against 24 measured levels of transition metals placed likewise, HSE06 was 0.18 eV off on average (13% of the gap). That passed our check. Against 9 measured levels in insulators, which are less surely assigned, HSE06 gave a value for 7, and was 0.54 eV off on average (8% of the insulator's calculated gap), mostly too low. That missed our marks, but beat predicting no change between like cases. Against 36 measured valence offsets at insulators, HSE06 was 0.73 eV off on average (36% of their size), mostly too low. That missed our marks, but beat predicting no change between like cases. HSE06's isotropic hyperfine couplings were a median of 22% from 9 measured ones. That missed our marks, but beat predicting no change between like cases. A 4×4 k-mesh moved r²SCAN's formation energies of seven defects by up to 0.03 eV (about 1%) in a stack on Si that is 12 Å wide, and a Si vacancy's by 0.18 eV (about 5%) in one of 11 Å. The search for forms had one round unless the method says two, and it can miss a lower one, above all in a glass. After one round, a harder search put some charge over 0.1 eV lower in r²SCAN in 18 of 70 random defects, by 0.55 eV on average (19% of those formation energies) and up to 1.3. After two, a third round did so in 8 of 50 others, by 0.47 eV on average (23% of those formation energies) and up to 1.0. A state with fewer than two unpaired electrons had our DFT code's light search for lower electronic states, and its standard one lowered none of 180 such states. In 139 defects, VASP's r²SCAN levels on the same structures differed by 0.02 eV on average (0.8% of the first layer's HSE06 gap). In 73 cases drawn at random, a wider search from another seed found a passivated form over 0.1 eV lower in r²SCAN for 21, by up to 3.44 eV (74% of its binding energy). In 69 cases, VASP's r²SCAN binding energy on the same structures differed by 0.03 eV on average (0.5%).", "notes": ["The lone interstitial: In HSE06's charge +1 it brings the new bonds Zn49–O99 and O123–H261. In charge −1 the atoms ended in different forms in HSE06 and r²SCAN, so part of their difference is one of structure.", "Bare: None of the other charges that were tried gave HSE06 a deep level in that range. This cell can't show a shallow level.", "With the passivant: In charge +2 the atoms ended in different forms in HSE06 and r²SCAN, so part of their difference is one of structure.", "With the passivant: Other charges were tried only in r²SCAN, which gave none that HSE06 took up. This cell can't show a shallow level.", "With the passivant: In charge +2 it lies 4.7 Å into the amorphous In₃GaZn₂O₈ from interface 1, amorphous In₃GaZn₂O₈ under amorphous HfO₂."], "conventions": "Edges, levels and orbitals count from each functional's own valence edge of amorphous In₃GaZn₂O₈, where that layer comes nearest to the bare defect, though a lone interstitial inside that layer counts from the edge at its own place. A built-in field makes that edge vary with depth, which moves any energy that changes the charge. A binding energy is what it takes to remove the passivant, and a reaction energy is negative where passivation gives energy off. An energy at an edge or at mid-gap has the Fermi level there in amorphous In₃GaZn₂O₈, and each defect in its lowest held charge. Atoms keep their numbers in the clean stack, added ones follow those, and z runs across the layers. Each near atom is at its periodic image nearest the defect, so a bond may cross the cell's edge. An IAO charge is an atom's charge in our DFT code's intrinsic atomic orbitals.", "band_edges_eV": {"HSE06": {"amorphous In₃GaZn₂O₈": {"valence": 0.0, "conduction": 2.26}, "amorphous HfO₂": {"valence": -0.29, "conduction": 5.26}}, "HISS": {"amorphous In₃GaZn₂O₈": {"valence": 0.0, "conduction": 3.19}, "amorphous HfO₂": {"valence": -0.33, "conduction": 6.02}}, "TASK": {"amorphous In₃GaZn₂O₈": {"valence": 0.0, "conduction": 2.07}, "amorphous HfO₂": {"valence": -0.46, "conduction": 4.86}}, "r²SCAN": {"amorphous In₃GaZn₂O₈": {"valence": 0.0, "conduction": 1.18}, "amorphous HfO₂": {"valence": -0.39, "conduction": 4.06}}}, "binding_energy_eV": {"against a free H atom": {"at the valence edge": {"HSE06": 4.73, "HISS": 5.34, "r²SCAN": 3.87}, "at mid-gap": {"HSE06": 3.59, "HISS": 3.75, "r²SCAN": 3.27}, "at the conduction edge": {"HSE06": 2.46, "HISS": 2.15, "r²SCAN": 2.68}}, "against interstitial H, as found at one place 6.3 Å into the amorphous In₃GaZn₂O₈": {"at the valence edge, where HSE06 gives that the charge +1": {"HSE06": -0.39, "r²SCAN": -0.27}, "at mid-gap, where HSE06 gives that the charge +1": {"HSE06": -0.39, "r²SCAN": -0.27}, "at the conduction edge, where HSE06 gives that the charge +1": {"HSE06": -0.39, "r²SCAN": -0.27}}}, "reaction_energy_at_mid-gap_eV": {"exchanging atoms with H₂ molecules": {"HSE06": -1.33, "HISS": -1.48, "r²SCAN": -0.94}}, "effect on the gap of amorphous In₃GaZn₂O₈": {"bare, it has the charge +1 across the gap, as a fixed charge or an ionised donor; with the passivant, it has the charge +2 across the gap, as a fixed charge or an ionised donor": ["HSE06", "HISS", "r²SCAN"]}, "lowest_held_charges_as_the_Fermi_level_rises_through_that_gap": {"bare": {"HSE06": ["+1"], "HISS": ["+1"], "TASK": ["+1"], "r²SCAN": ["+1"]}, "passivated": {"HSE06": ["+2"], "HISS": ["+2"], "r²SCAN": ["+2"]}}, "charge_transition_levels_eV": {"bare": "No deep level was found.", "passivated": "No deep level was found."}, "agreement_of_the_functionals": {"spread_of_the_binding_energy_at_mid-gap": "0.48 eV, or 13% of HSE06's binding energy", "all_give_the_reaction_with_the_elements_one_sign": true, "all_give_one_effect_on_the_gap": true}, "bare_at_mid-gap_in_HSE06": [{"charge": "+1", "net_spin_moment_mu_B": 0, "atoms": [{"atom": "Hf261", "bonds_angstrom": {"O250": 1.961, "O105": 2.076, "O249": 2.109, "O218": 2.151, "O191": 2.171, "O195": 2.172}, "iao_charge": 1.55}, {"atom": "Ga20", "bonds_angstrom": {"O197": 1.907, "O83": 1.917, "O82": 1.967, "O112": 1.991, "O227": 2.021}, "iao_charge": 1.05, "iao_charge_in_the_clean_stack": 1.03}, {"atom": "O218", "bonds_angstrom": {"In15": 2.099, "Hf261": 2.151, "Zn42": 2.192, "In9": 2.42}, "bond_angles_degrees": [91.1, 92.0, 93.3, 93.6, 116.3, 150.7], "iao_charge": -0.9, "iao_charge_in_the_clean_stack": -0.91}], "new_bonds_angstrom": {"O105–Hf261": 2.08, "O191–Hf261": 2.17, "O195–Hf261": 2.17, "O218–Hf261": 2.15, "O249–Hf261": 2.11, "O250–Hf261": 1.96}, "broken_bonds_angstrom": {"Ga20–O218": 2.62}, "largest_move_of_a_host_atom_angstrom": {"within 5 Å": 0.41, "beyond": 0.1}, "included_correction_for_periodic_images_eV": 0.08}], "passivated_in_HSE06": [{"charge": "+2", "net_spin_moment_mu_B": 0, "atoms": [{"atom": "Hf261", "bonds_angstrom": {"O250": 1.981, "O105": 2.067, "O249": 2.107, "O218": 2.148, "O195": 2.166, "O191": 2.179}, "iao_charge": 1.56}, {"atom": "H262", "bonds_angstrom": {"O121": 0.978}, "iao_charge": 0.36}, {"atom": "Ga19", "bonds_angstrom": {"O250": 1.811, "O251": 1.822, "O104": 1.853, "O76": 1.908}, "bond_angles_degrees": [84.9, 102.1, 102.9, 113.4, 120.9, 128.7], "iao_charge": 1.01, "iao_charge_in_the_clean_stack": 1.0}, {"atom": "O121", "bonds_angstrom": {"H262": 0.978, "Zn59": 2.102, "In29": 2.165}, "bond_angles_degrees": [92.7, 95.9, 116.6], "iao_charge": -0.86, "iao_charge_in_the_clean_stack": -0.94}, {"atom": "Ga20", "bonds_angstrom": {"O197": 1.892, "O83": 1.924, "O82": 1.959, "O112": 1.98, "O227": 2.035}, "iao_charge": 1.06, "iao_charge_in_the_clean_stack": 1.03}, {"atom": "O218", "bonds_angstrom": {"In15": 2.1, "Hf261": 2.148, "Zn42": 2.241, "In9": 2.341}, "bond_angles_degrees": [91.9, 92.4, 93.7, 94.3, 119.4, 147.4], "iao_charge": -0.88, "iao_charge_in_the_clean_stack": -0.91}], "new_bonds_angstrom": {"O105–Hf261": 2.07, "O121–H262": 0.98, "O191–Hf261": 2.18, "O195–Hf261": 2.17, "O218–Hf261": 2.15, "O249–Hf261": 2.11, "O250–Hf261": 1.98}, "broken_bonds_angstrom": {"Ga19–O121": 2.86, "Ga20–O218": 2.59}, "largest_move_of_a_host_atom_angstrom": {"within 5 Å": 0.61, "beyond": 0.17}, "included_correction_for_periodic_images_eV": 0.21, "near_atoms_angstrom": {"O250": [-0.41, 0.59, 1.68], "O121": [0.75, 1.68, -0.6], "O260": [-1.5, -0.42, -1.43], "In9": [-1.74, 1.22, -0.14], "H262": [0.61, 1.37, -1.52], "Hf261": [-0.61, -1.37, 1.52], "O105": [0.89, -2.03, 0.25], "O218": [-2.56, -0.57, 1.12], "O251": [2.42, 0.64, 1.45], "Ga19": [1.04, 1.53, 2.24], "In29": [2.84, 1.1, -0.62], "Ga16": [-1.01, -0.03, -3.18], "O249": [-1.64, -2.94, 0.56], "Zn42": [-2.81, -1.84, -0.71], "O122": [0.38, 1.24, -3.27], "O191": [1.03, -1.73, 2.91], "O65": [-1.6, 2.79, -1.74], "Zn59": [1.1, 3.74, -0.34], "O83": [-3.85, 1.18, -0.73], "Ga17": [-0.13, 3.0, -2.82], "O195": [-1.6, -1.98, 3.34], "In15": [-3.03, -0.28, 3.15], "O104": [1.17, 3.33, 2.64], "O185": [3.15, 1.87, -2.48], "O76": [0.96, 1.29, 4.13], "O236": [1.23, 4.09, -2.31], "O197": [4.73, 1.55, 0.08], "Ga20": [-4.95, 0.3, 0.58], "O112": [-4.84, -1.48, -0.27], "O82": [-4.47, 1.04, 2.33], "O227": [4.81, -0.87, 1.69]}}], "hydrogen's_vibrations_in_r²SCAN": {"charge": "+2", "stretches_with_only_that_bond's_atoms_moving_per_cm": [{"bond": "O121–H262", "length_angstrom": 0.983, "with_H": {"harmonic": 3319, "anharmonic_fundamental": 3004}, "with_D": {"harmonic": 2416, "anharmonic_fundamental": 2251}}], "harmonic_modes_of_its_H_with_all_other_atoms_held_per_cm": [860, 1106, 3220], "their_zero_point_energy_eV": {"H": 0.322, "D": 0.227}}, "higher_forms_with_the_passivant": {"charge +2": {"r²SCAN": [{"eV_higher": 0.03, "net_spin_moment_mu_B": 0, "new_bonds_angstrom": {"O105–Hf261": 2.07, "O121–H262": 0.98, "O191–Hf261": 2.18, "O195–Hf261": 2.18, "O218–Hf261": 2.16, "O249–Hf261": 2.11, "O250–Hf261": 1.98}, "broken_bonds_angstrom": {"Ga19–O121": 2.85, "Ga20–O218": 2.51}}, {"eV_higher": 0.07, "net_spin_moment_mu_B": 0, "new_bonds_angstrom": {"O105–Hf261": 2.08, "O121–H262": 0.98, "O191–Hf261": 2.18, "O195–Hf261": 2.2, "O218–Hf261": 2.13, "O249–Hf261": 2.09, "O250–Hf261": 2.01}, "broken_bonds_angstrom": {"In9–O121": 2.94, "Ga19–O121": 2.91, "Ga20–O218": 2.64}}, {"eV_higher": 0.16, "net_spin_moment_mu_B": 0, "new_bonds_angstrom": {"O105–Hf261": 2.06, "O191–Hf261": 2.2, "O195–Hf261": 2.17, "O218–Hf261": 2.18, "O249–Hf261": 2.1, "O250–Hf261": 1.97, "O251–H262": 1.03}, "broken_bonds_angstrom": {"Ga20–O218": 2.59}}, {"eV_higher": 0.26, "net_spin_moment_mu_B": 0, "new_bonds_angstrom": {"Zn47–O119": 2.24, "O105–Hf261": 2.19, "O105–H262": 0.99, "O191–Hf261": 2.17, "O195–Hf261": 2.1, "O218–Hf261": 2.11, "O249–Hf261": 2.11, "O250–Hf261": 1.95}, "broken_bonds_angstrom": {"Ga20–O218": 2.41, "Zn45–O188": 2.5, "Zn47–O105": 2.47}}, {"eV_higher": 0.64, "net_spin_moment_mu_B": 0, "new_bonds_angstrom": {"Ga11–O195": 2.11, "O78–H262": 0.98, "O105–Hf261": 2.04, "O191–Hf261": 2.2, "O195–Hf261": 2.17, "O218–Hf261": 2.13, "O249–Hf261": 2.13, "O250–Hf261": 2.0}, "broken_bonds_angstrom": {"Ga20–O218": 2.66, "Hf143–O195": 2.84}}]}}, "run_times": ["r²SCAN relaxation in our DFT code, 50 runs (260 to 261 atoms): 127 to 913 s each on 16 vCPUs (AMD EPYC, Intel Xeon).", "search of the defect's forms with the learned potential PET-MAD, 6 runs (260 to 261 atoms): 265 to 766 s each on 16 vCPUs (AMD EPYC, Intel Xeon).", "r²SCAN single point with a search for lower states in our DFT code, 7 runs (260 to 261 atoms): 192 to 543 s each on 32 vCPUs (AMD EPYC, Intel Xeon).", "r²SCAN rough single points on the proposed forms in our DFT code, 14 runs (260 to 261 atoms): 95 to 710 s each on 16 vCPUs (AMD EPYC, Intel Xeon).", "relaxations with a learned potential, and not DFT, 11 runs (260 to 261 atoms): 8 to 19 s each on one shared H100.", "HSE06 relaxation in our DFT code, 8 runs (260 to 261 atoms): 23 to 49 s each on one H200.", "HSE06 single point with a search for lower states in our DFT code (260 atoms): 1,199 s on 32 vCPUs (AMD EPYC).", "HSE06 single point with a search for lower states in our DFT code, 3 runs (260 to 261 atoms): 56 to 66 s each on one H200.", "HISS single point with a search for lower states in our DFT code (260 atoms): 77 s on one H200.", "HISS single point with a search for lower states in our DFT code (260 atoms): 1,479 s on 32 vCPUs (AMD EPYC).", "TASK single point with a search for lower states in our DFT code, 2 runs (260 atoms): 177 to 257 s each on 32 vCPUs (AMD EPYC).", "r²SCAN relaxation in our DFT code, 5 runs (260 to 261 atoms): 15 to 22 s each on one H100.", "r²SCAN single point with a search for lower states in our DFT code (261 atoms): 26 s on one H100.", "HSE06 relaxation in our DFT code, 2 runs (261 atoms): 25 to 32 s each on one H100.", "HSE06 single point with a search for lower states in our DFT code, 2 runs (261 atoms): 71 to 73 s each on one H100.", "HISS single point with a search for lower states in our DFT code (261 atoms): 86 s on one H100.", "r²SCAN displacements of hydrogen in our DFT code (261 atoms): 626 s on 16 vCPUs (AMD EPYC)."]}